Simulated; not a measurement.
{"formula": "BaCaV2O7", "space_group": "Pnma", "property": "lattice thermal conductivity", "of": {"temperature_K": 300}, "method": {"name": "the phonons' Boltzmann equation with three-phonon, four-phonon and isotope scattering, and wave-like tunnelling between branches, on forces from r²SCAN", "program": "The DFT code, phono3py 4.13 and FourPhonon 1.3, with our own scripts for the force constants", "known_error": "In our test of r²SCAN near 300 K on 7 crystals with such strongly damped phonons, it was typically a factor of 1.4 from the measured value, and mostly too low."}, "notes": ["The crystal is taken as perfectly ordered, and any mixing of its elements on one kind of site, as in a solid solution, would usually lower the conductivity, and greatly if their masses differ widely.", "The conductivity is a mean over directions, for the perfect lattice as it is at 0 K, whether or not that survives to this temperature.", "The force constants were fitted to the forces in 36 randomly displaced supercells, with Born charges found by perturbation theory with r²SCAN.", "The strongest bonds set the cubic forces' share, which says little of a loosely held atom.", "The carriers' medians are weighted by the heat that each mode carries, and that of the free path needn't be the product of the other two. These medians follow whichever modes still carry the heat, so more scattering can raise them.", "Branches are counted from the lowest at each wavevector.", "The phonons' mesh has 105 wavevectors, and a listed mode's share of the heat is that of all its equivalent wavevectors together. The modes nearest Γ also stand for the longer waves that the mesh misses, so their shares, and those of the lowest frequencies, depend on the mesh. The four-phonon rates are sampled at random, so the lifetime and share of a mode that is scattered mostly that way can be far off.", "Tunnelling between branches is in the conductivity, and is left out of the shares of the heat and of the medians.", "The grains' walls are taken to scatter every phonon. The values by axis within one grain have the bulk crystal's tunnelling.", "An element's sites are numbered in the order in which the structure lists them.", "Wavevectors q are in the reciprocal axes of the conventional cell.", "The remaining notes are on the crystal's structure and ground state.", "In our tests on thirteen oxides of pentavalent V, the gap in r²SCAN was from 13% narrower than the measured one to 30% wider, and more often wider."], "caution": "Some of these results are doubtful; see the notes after them.", "structure": {"cell": {"a": 15.481, "b": 5.786, "c": 7.418}, "sites": [["Ba", "4c", 0.2131, 0.25, 0.1376], ["Ca", "4c", 0.4463, 0.25, 0.3854], ["V", "4c", 0.1436, 0.25, 0.6615], ["V", "4c", 0.441, 0.25, 0.8051], ["O", "4c", 0.0369, 0.25, 0.559], ["O", "4c", 0.2237, 0.25, 0.5135], ["O", "4c", 0.3522, 0.25, 0.9261], ["O", "8d", 0.0587, 0.5197, 0.1596], ["O", "8d", 0.1545, 0.0164, 0.7969]], "relaxed_in": "r²SCAN", "starting_structure": "a calculated one from the Materials Project"}, "values": {"conductivity_W_per_m_K": 0.84, "conductivity_by_axis_W_per_m_K": {"a": 0.7, "b": 1.0, "c": 0.81}, "isotopically_pure_conductivity_W_per_m_K": 0.85, "conductivity_in_100_nm_grains_W_per_m_K": 0.81, "conductivity_by_axis_within_one_100_nm_grain_W_per_m_K": {"a": 0.67, "b": 0.98, "c": 0.78}, "frequency_below_which_heat_is_carried_in_100_nm_grains_cm-1": {"50%": 76, "90%": 723}, "percent_of_heat_by_the_lowest_three_branches_in_100_nm_grains": 33, "lattice_thermal_diffusivity_mm2_per_s": 0.41, "isochoric_heat_capacity_MJ_per_m3_K": 2.06, "heat_carriers": {"median_free_path_nm": 1.3, "median_speed_km_per_s": 1.6, "median_lifetime_ps": 0.83, "percent_of_heat_capacity_that_carries_half_the_heat": 4.0}, "frequency_below_which_heat_is_carried_cm-1": {"50%": 65, "90%": 607}, "percent_of_heat_by_frequency_cm-1": {"0 to 100": 59, "100 to 200": 15, "200 to 300": 9, "300 to 400": 5, "400 to 500": 2, "500 to 600": 0, "600 to 700": 0, "700 to 800": 5, "800 to 900": 4, "over 900": 1}, "percent_of_heat_by_branch": {"1": 11, "2": 20, "3": 6, "4": 4, "5": 2, "6": 2, "7 to 132": 55}, "modes_that_carry_the_most_heat": [{"branch": 2, "at": "q = (1/3, 0, 0)", "equivalent_wavevectors": 2, "frequency_cm-1": 18, "speed_km_per_s": 2.4, "lifetime_ps": 17, "percent_of_heat": 4.8}, {"branch": 2, "at": "q = (0, 0, 1/5)", "equivalent_wavevectors": 2, "frequency_cm-1": 23, "speed_km_per_s": 2.5, "lifetime_ps": 11, "percent_of_heat": 4.3}, {"branch": 2, "at": "q = (1/3, 1/7, 0)", "equivalent_wavevectors": 4, "frequency_cm-1": 27, "speed_km_per_s": 2.2, "lifetime_ps": 10, "percent_of_heat": 4.3}, {"branch": 1, "at": "q = (0, 1/7, 0)", "equivalent_wavevectors": 2, "frequency_cm-1": 19, "speed_km_per_s": 2.3, "lifetime_ps": 12, "percent_of_heat": 3.5}, {"branch": 1, "at": "q = (0, 0, 1/5)", "equivalent_wavevectors": 2, "frequency_cm-1": 21, "speed_km_per_s": 2.0, "lifetime_ps": 8.7, "percent_of_heat": 2.2}, {"branch": 3, "at": "q = (0, 0, 1/5)", "equivalent_wavevectors": 2, "frequency_cm-1": 37, "speed_km_per_s": 3.7, "lifetime_ps": 2.5, "percent_of_heat": 2.1}, {"branch": 2, "at": "q = (0, 1/7, 1/5)", "equivalent_wavevectors": 4, "frequency_cm-1": 31, "speed_km_per_s": 2.2, "lifetime_ps": 3.4, "percent_of_heat": 1.6}, {"branch": 3, "at": "q = (0, 1/7, 0)", "equivalent_wavevectors": 2, "frequency_cm-1": 39, "speed_km_per_s": 3.1, "lifetime_ps": 2.7, "percent_of_heat": 1.4}], "heat_capacity_weighted_anharmonic_linewidth_percent_of_frequency": 6.4, "cubic_forces_at_classical_thermal_displacements_percent_of_harmonic": 15, "four_phonon_percent_of_heat_carrying_phonons_scattering": 25, "tunnelling_percent_of_conductivity": 51}, "ground_state": {"method": "r²SCAN", "program": "dft", "energy_above_hull_meV_per_atom": 0, "magnetic_order": "none"}, "notes_on_the_results": {"notes": ["The conductivity would be 23% higher without four-phonon scattering, and unchanged in the relaxation-time approximation.", "Our own correction for the longest sound waves, which phono3py's mesh samples poorly, gives 6% of the conductivity.", "Tunnelling isn't calculated again for the mean values without four-phonon scattering, with one isotope of each element and in grains, but is held at 0.42 W/(m K).", "By the fitted force constants, the lowest optical mode at Γ is 36 cm⁻¹, moving the atoms mostly along b, with 86% of its kinetic energy on Ba and 12% on O; and the lowest mode of the waves that double the cell, at q = (0, 1/2, 0), is 21 cm⁻¹, with 48% of its kinetic energy on O (23% on O3), 22% on V (14% on V2), 18% on Ba and 12% on Ca. Under 40 cm⁻¹ the fit can be off by tens of cm⁻¹, and can hide a weak instability.", "At 300 K its phonons are strongly damped. Heat then also shifts their frequencies, which is left out, and can change the value by a third or more.", "A separate calculation of its harmonic spectrum, by frozen waves, found no imaginary mode at its own wavevectors."]}, "run_times": {"this_property": ["Drawing of randomly displaced supercells: 4 s on 4 vCPUs (AMD EPYC).", "r²SCAN single point, 40 runs: from 13 s (176 atoms, 1 k-point) to 1.7 min (220 atoms, 3 k-points) on 16 vCPUs (AMD EPYC), summing to 25 min.", "r²SCAN DFPT permittivity and Born charges with their ground state (44 atoms, 18 k-points, further k-points of its own for the field's response): 49 s on 16 vCPUs (AMD EPYC).", "phono3py and FourPhonon, phonon Boltzmann transport with three-phonon scattering and randomly sampled four-phonon processes, after a fit of force constants to given forces (44 atoms, 105 three-phonon q-points): 8.5 min on 16 vCPUs (Intel Xeon).", "Together these used 9.3 vCPU-hours."]}}